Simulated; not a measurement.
{"formula": "LiF", "space_group": "Fm-3m", "property": "the optical frequencies, with the atoms that move in each", "method": {"name": "lattice dynamics at Γ, starting from the crystal as relaxed in r²SCAN0", "program": "our DFT code", "run_in": "r²SCAN0", "as_run": ["Our DFT code calculated the vibrations at Γ by perturbation theory in r²SCAN0, for the relaxed crystal."], "in_general": "The harmonic frequencies at the zone centre of the primitive cell are calculated in the ground state's own method and magnetic order, for a metal or an insulator. They leave out the longitudinal shift, anharmonicity and the rest of the zone, so they can't show that a crystal is stable. Against 15 or more crystals' measurements, r²SCAN's and HSE06's highest frequency was typically 2 or 3% off, more if soft. Our DFT code gives the force constants, or VASP the forces on displaced atoms, from which our own scripts take them. The scripts impose the crystal's symmetry and the acoustic sum rule, and find the modes."}, "notes": ["Our DFT code calculated the vibrations at Γ by perturbation theory in r²SCAN0, for the relaxed crystal."], "structure": {"cell": {"a": 3.957}, "sites": [["Li", "4a", 0, 0, 0], ["F", "4b", 0.5, 0.5, 0.5]], "relaxed_in": "r²SCAN0", "starting_structure": "a measured one from the Crystallography Open Database"}, "values": {"lowest_optical_vibration_at_Γ_in_cm⁻¹": 328, "highest_vibration_at_Γ_without_the_longitudinal_shift_in_cm⁻¹": 328}, "notes_on_the_results": {"notes": ["Optical vibrations at Γ in cm⁻¹: 328 (×3). Its kinetic energy is 73% Li and 27% F. In a polar crystal these are the transverse frequencies.", "Each element's frequency in cm⁻¹, if one of its atoms moved in every primitive cell, all in step, with the other atoms held, as a root mean square over sites and directions: Li 281 and F 170. That leaves out the forces between an atom and its own copies, the nearest 2.8 Å away, so an atom that moved alone could be far faster. The root mean square of all the frequencies at Γ, with the three acoustic ones as zero, is 232 cm⁻¹."]}, "run_times": {"this_calculation": ["Our DFT code, r²SCAN0 DFPT Γ-point phonons with their ground state (2 atoms, 8×8×8 k-mesh): 46 s on 16 vCPUs (Intel Xeon)."]}}